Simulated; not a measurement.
{"formula": "MgIrPtGa", "space_group": "F-43m", "property": "relaxed structure and formation energy", "method": {"name": "r²SCAN", "program": "our DFT code", "known_error": "On alloys and other crystals with few anions or none in our tests, it missed measured formation enthalpies by 0.05 eV per atom and volumes by 1.5% on average. Its competing phases and elements may have used any of our builds. Put on one zero, their energies agreed within 0.13 meV per atom in nine of ten, but about one magnetic run in fifty ended in another state."}, "notes": ["A learned potential took the relaxation's first steps, and DFT finished it. No distortion of lower symmetry was looked for, except any that an order of spins or orbitals brings, so the crystal may be unstable against one.", "The values with spin–orbit coupling rest on a further run, with no atom moved. All the others leave it out. In our tests on six compounds, our DFT code and VASP differed by 0.01 eV per atom on average in the coupling's effect on the formation energy.", "The hull is built from a list of measured and predicted phases of these elements, in the same method. Most of those were relaxed by a learned potential and then loosely by DFT, which in a few left the potential's cell as it was.", "In our tests the cohesive energies of 22 transition metals missed by 0.4 eV per atom on average, and a compound carries its elements' errors in proportion.", "The states at the Fermi level are averaged over about 0.1 eV.", "The formation energy is relative to hcp Mg, fcc Ir, fcc Pt and α-Ga.", "Our list of phases has no other structure of this formula, so none was compared."], "caution": "Some of these results are doubtful; see the notes after them.", "structure": {"cell": {"a": 6.132}, "sites": [["Mg", "4a", 0, 0, 0], ["Ir", "4c", 0.25, 0.25, 0.25], ["Pt", "4d", 0.75, 0.75, 0.75], ["Ga", "4b", 0.5, 0.5, 0.5]], "relaxed_in": "r²SCAN", "before_relaxation": {"source": "a calculated one from the Alexandria database", "space_group": "F-43m", "cell": {"a": 6.192}, "sites": [["Mg", "4a", 0, 0, 0], ["Ir", "4c", 0.25, 0.25, 0.25], ["Pt", "4d", 0.75, 0.75, 0.75], ["Ga", "4b", 0.5, 0.5, 0.5]]}}, "values": {"formation_energy_eV_per_atom": -0.623, "energy_above_hull_meV_per_atom": 82, "cohesive_energy_eV_per_atom": 4.96, "band_gap_eV": 0.0, "states_at_fermi_level_per_eV_per_atom": 0.38, "unenhanced_sommerfeld_coefficient_mJ_per_K2_per_mol_of_atoms": 0.91, "density_g_per_cm3": 13.86, "volume_Å3_per_atom": 14.41, "magnetic_order": "none", "formation_energy_with_spin_orbit_eV_per_atom": -0.594, "band_gap_with_spin_orbit_eV": 0.0, "states_at_fermi_level_with_spin_orbit_per_eV_per_atom": 0.34, "dimensions_of_bonding": 3, "is_polar": false, "nearest_neighbours_Å": {"Ir–Ga": 2.66, "Mg–Pt": 2.66}, "neighbours": {"Mg": "4 Pt at 2.66 Å, 4 Ir at 2.66 Å and 6 Ga at 3.07 Å", "Ir": "4 Ga at 2.66 Å, 4 Mg at 2.66 Å and 6 Pt at 3.07 Å", "Pt": "4 Mg at 2.66 Å, 4 Ga at 2.66 Å and 6 Ir at 3.07 Å", "Ga": "4 Ir at 2.66 Å, 4 Pt at 2.66 Å and 6 Mg at 3.07 Å"}, "lowest_mixture_of_other_formulas": [{"formula": "MgIr4Ga3", "space_group": "R-3m", "share_of_atoms": 0.5, "formation_energy_eV_per_atom": -0.534, "structure_is_by_analogy": true}, {"formula": "Mg3Pt4Ga", "space_group": "I4/mmm", "share_of_atoms": 0.5, "formation_energy_eV_per_atom": -0.876, "structure_is_from": "Alexandria"}], "energy_above_that_mixture_meV_per_atom": 82}, "notes_on_the_results": {"notes": ["In a separate calculation of its elastic constants at 0 K, a strain lowered the structure's energy, so it came out mechanically unstable. These values are for it undistorted.", "No lower state came from starting with parallel spins."]}, "run_times": {"relaxation_and_ground_state": ["The learned potential PET-MAD, first guess at the structure, which DFT may not use (4 atoms): 13 s on 4 vCPUs (AMD EPYC).", "Our DFT code, r²SCAN single point, 4 runs (4 atoms): from 4 s (8×8×8 k-mesh, light settings) to 6 s (6×6×6 k-mesh, spin-polarised) on 4 vCPUs, summing to 20 s.", "Our DFT code, r²SCAN relaxation, 2 runs (4 atoms, 4 steps): 5 s (9×9×9 k-mesh) and 10 s (15×15×15 k-mesh) on 4 vCPUs (AMD EPYC).", "Our DFT code, r²SCAN single point with band energies (4 atoms, 9×9×9 k-mesh, bands at 132 k-points): 6 s on 4 vCPUs (AMD EPYC).", "Our DFT code, r²SCAN single point with density of states (4 atoms, 13×13×13 k-mesh): 8 s on 4 vCPUs (AMD EPYC).", "Our DFT code, r²SCAN+SOC single point with density of states (4 atoms, 13×13×13 k-mesh): 14 s on 16 vCPUs (Intel Xeon).", "Together these used 7.9 vCPU-minutes."]}}